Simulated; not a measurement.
{"formula": "NbTeO5", "space_group": "P1", "property": "electric field gradients and quadrupole couplings", "method": {"name": "r²SCAN", "program": "dft", "known_error": "In our tests on 74 crystals, 83 quadrupole couplings of various elements lay typically 10% from the measured ones, and within 25% four times in five, though small ones can be far off."}, "notes": ["The gradients are for atoms at rest. Vzz is the tensor's principal value of largest size. A coupling is the size of eQVzz/h, for the isotope's tabulated quadrupole moment Q (Stone, IAEA, INDC(NDS)-0833, 2021). A site's number counts its element's sites in the structure's order.", "Spin–orbit coupling is left out, which can move the gradients at and beside Te. In our tests it moved some heavy elements' by next to nothing, and Bi's in Bi₂Se₃ by over half.", "The remaining notes are on the crystal's structure and ground state.", "The gap in r²SCAN is typically 20 to 30% too narrow, by our tests."], "caution": "Some of these results are doubtful; see the notes after them.", "values": {"sites": {"Nb1": {"Vzz_1e21_V_per_m2": -12.0, "asymmetry": 0.44, "Vzz_axis": "towards a neighbouring O", "isotope": "93Nb", "quadrupole_coupling_size_MHz": 93.0, "highest_NQR_line_MHz": 15.3}, "Nb2": {"Vzz_1e21_V_per_m2": -14.8, "asymmetry": 0.84, "Vzz_axis": "at 35° to its shortest bond (to O)", "isotope": "93Nb", "quadrupole_coupling_size_MHz": 115, "highest_NQR_line_MHz": 18.0}, "Te1": {"Vzz_1e21_V_per_m2": -43.4, "asymmetry": 0.38}, "Te2": {"Vzz_1e21_V_per_m2": 10.3, "asymmetry": 0.63}, "O1": {"Vzz_1e21_V_per_m2": -4.22, "asymmetry": 0.16, "isotope": "17O", "quadrupole_coupling_size_MHz": 2.61, "highest_NQR_line_MHz": 0.779}, "O2": {"Vzz_1e21_V_per_m2": 11.6, "asymmetry": 0.06, "isotope": "17O", "quadrupole_coupling_size_MHz": 7.2, "highest_NQR_line_MHz": 2.16}, "O3": {"Vzz_1e21_V_per_m2": 10.7, "asymmetry": 0.57, "isotope": "17O", "quadrupole_coupling_size_MHz": 6.64, "highest_NQR_line_MHz": 1.89}, "O4": {"Vzz_1e21_V_per_m2": 4.25, "asymmetry": 0.73, "isotope": "17O", "quadrupole_coupling_size_MHz": 2.63, "highest_NQR_line_MHz": 0.727}, "O5": {"Vzz_1e21_V_per_m2": 15.0, "asymmetry": 0.7, "isotope": "17O", "quadrupole_coupling_size_MHz": 9.27, "highest_NQR_line_MHz": 2.58}, "O6": {"Vzz_1e21_V_per_m2": -11.9, "asymmetry": 0.78, "isotope": "17O", "quadrupole_coupling_size_MHz": 7.36, "highest_NQR_line_MHz": 2.02}, "O7": {"Vzz_1e21_V_per_m2": 9.55, "asymmetry": 0.1, "isotope": "17O", "quadrupole_coupling_size_MHz": 5.91, "highest_NQR_line_MHz": 1.77}, "O8": {"Vzz_1e21_V_per_m2": 14.1, "asymmetry": 0.18, "isotope": "17O", "quadrupole_coupling_size_MHz": 8.72, "highest_NQR_line_MHz": 2.6}, "O9": {"Vzz_1e21_V_per_m2": 10.5, "asymmetry": 0.88, "isotope": "17O", "quadrupole_coupling_size_MHz": 6.5, "highest_NQR_line_MHz": 1.75}, "O10": {"Vzz_1e21_V_per_m2": 10.7, "asymmetry": 0.4, "isotope": "17O", "quadrupole_coupling_size_MHz": 6.62, "highest_NQR_line_MHz": 1.93}}}, "structure": {"cell": {"a": 4.837, "b": 5.537, "c": 7.331, "alpha": 69.87, "beta": 73.61, "gamma": 76.8}, "sites": [["Nb", "1a", 0, 0, 0], ["Nb", "1a", 0.0194, 0.0075, 0.5024], ["Te", "1a", 0.5005, 0.5027, 0.2805], ["Te", "1a", 0.5428, 0.4805, 0.784], ["O", "1a", 0.0648, 0.9125, 0.2602], ["O", "1a", 0.2626, 0.2513, 0.8922], ["O", "1a", 0.2608, 0.7382, 0.8943], ["O", "1a", 0.3641, 0.0966, 0.4778], ["O", "1a", 0.408, 0.6025, 0.5414], ["O", "1a", 0.6756, 0.3312, 0.0331], ["O", "1a", 0.6836, 0.7993, 0.1109], ["O", "1a", 0.8244, 0.7069, 0.6806], ["O", "1a", 0.8278, 0.1801, 0.7341], ["O", "1a", 0.8626, 0.3413, 0.3475]], "relaxed_in": "r²SCAN", "starting_structure": "a calculated one from the Alexandria database"}, "ground_state": {"method": "r²SCAN", "program": "dft", "energy_above_hull_meV_per_atom": 51, "magnetic_order": "none"}, "notes_on_the_results": {"notes": ["By Löwdin's projections, Nb1's d orbitals hold 2.99 electrons, and dxy + dx²−y² − (dxz + dyz)/2 − dz² is −0.09, with z along the axis of Vzz; Nb2's d orbitals hold 3.02 electrons, and dxy + dx²−y² − (dxz + dyz)/2 − dz² is −0.14, with z along the axis of Vzz. These counts move charge from anions to cations, so they compare only between sites with like neighbours, and to about 0.03 electron. A positive imbalance makes Vzz more positive, but uneven p orbitals, which aren't counted, often outweigh it.", "Where the asymmetry is near 1, Vzz's sign and axis say little."]}, "run_times": {"this_property": ["r²SCAN single point with electric field gradients (14 atoms, 240 k-points): 16 s on 16 vCPUs (AMD EPYC).", "r²SCAN single point (14 atoms, 240 k-points): 20 s on 16 vCPUs (AMD EPYC).", "Together these used 9.6 vCPU-minutes."]}}